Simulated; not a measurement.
{"formula": "C5H5AgN2O2", "space_group": "P2_1/c", "property": "one free layer's structure and bands, and the energy to peel it off the crystal", "method": {"name": "r²SCAN+rVV10, with HSE06 for the gap that is marked so", "program": "dft", "known_error": "In our tests its exfoliation energies lay within the wide scatter of measurements for three crystals and 35% under the one measurement for a fourth, the gaps of 11 monolayers were on average a fifth narrower than tunnelling spectra give on a substrate (which itself narrows them), and the ionisation energies of three dichalcogenides were within 0.15 eV of the usual values on a substrate, so that with the narrow gaps their affinities came out 0.4 to 0.6 eV too large, while wide-gap BN's ionisation energy was 1.5 eV too small. Those tests were all without HSE06."}, "notes": ["Energies are for each Å² that the layer has in the crystal.", "Here k is in the reciprocal vectors of the layer's cell.", "The layer's values leave out spin–orbit coupling.", "The shortest contact between the crystal's layers is H–H.", "The layer was relaxed with about 14 Å of vacuum between its images, keeping its symmetry, and wasn't tested for distortions or unstable vibrations. Its cell is converged to about 0.3% by its stress, with any steps made between relaxations in fixed cells.", "The space group and the ground state are the bulk crystal's, as are the sizes of the errors in the later notes, though their warnings about the method hold for the layer too.", "The remaining notes are on the crystal's structure and ground state.", "r²SCAN+rVV10 puts Cu's and Ag's filled d levels too high, so such a compound's gap is typically 0.6 to 1.1 eV too narrow, and can close."], "caution": "Some of these results are doubtful; see the notes after them.", "structure": {"free_layer": {"layer_group_in_its_standard_setting": "p11a", "cell": {"a": 4.979, "b": 8.683, "gamma": 104.33}, "columns": ["element", "x", "y", "height_Å"], "atoms": [["Ag", 0.3253, 0.2258, -0.801], ["Ag", 0.8253, 0.2258, 0.801], ["C", 0.8241, 0.657, -2.558], ["C", 0.7705, 0.5004, -2.2], ["C", 0.5821, 0.8752, -2.098], ["C", 0.8174, 0.0098, -1.585], ["C", 0.4565, 0.5971, -1.267], ["C", 0.9565, 0.5971, 1.267], ["C", 0.3174, 0.0098, 1.585], ["C", 0.0821, 0.8752, 2.098], ["C", 0.2705, 0.5004, 2.2], ["C", 0.3241, 0.657, 2.558], ["O", 0.7741, 0.1456, -1.689], ["O", 0.033, 0.9791, -1.117], ["O", 0.533, 0.9791, 1.117], ["O", 0.2741, 0.1456, 1.689], ["N", 0.623, 0.7167, -1.96], ["N", 0.5398, 0.4645, -1.392], ["N", 0.0398, 0.4645, 1.392], ["N", 0.123, 0.7167, 1.96], ["H", 0.9846, 0.7308, -3.16], ["H", 0.5496, 0.8991, -3.151], ["H", 0.8789, 0.411, -2.448], ["H", 0.394, 0.8807, -1.561], ["H", 0.2787, 0.6113, -0.712], ["H", 0.7787, 0.6113, 0.712], ["H", 0.894, 0.8807, 1.561], ["H", 0.3789, 0.411, 2.448], ["H", 0.0496, 0.8991, 3.151], ["H", 0.4846, 0.7308, 3.16]], "relaxed_in": "r²SCAN+rVV10"}, "bulk_crystal": {"cell": {"a": 8.818, "b": 12.943, "c": 5.13, "beta": 105.57}, "sites": [["Ag", "4e", 0.2286, 0.1875, 0.312], ["C", "4e", 0.0097, 0.1281, 0.8155], ["C", "4e", 0.1296, 0.5947, 0.9143], ["C", "4e", 0.339, 0.5707, 0.6673], ["C", "4e", 0.4048, 0.6582, 0.0484], ["C", "4e", 0.4948, 0.5969, 0.7277], ["O", "4e", 0.012, 0.6601, 0.4652], ["O", "4e", 0.1415, 0.1193, 0.7667], ["N", "4e", 0.2839, 0.6105, 0.8722], ["N", "4e", 0.4654, 0.1515, 0.5337], ["H", "4e", 0.1158, 0.5124, 0.9535], ["H", "4e", 0.1237, 0.6366, 0.0959], ["H", "4e", 0.2631, 0.5279, 0.503], ["H", "4e", 0.394, 0.694, 0.232], ["H", "4e", 0.4194, 0.0831, 0.8834]], "relaxed_in": "r²SCAN+rVV10", "starting_structure": "a measured one from the Crystallography Open Database"}}, "values": {"exfoliation_energy_meV_per_Å2": 20.9, "exfoliation_energy_meV_per_atom": 30, "layer_band_gap_eV": 3.74, "layer_gap_is_direct": false, "layer_least_direct_gap_eV": 3.97, "layer_valence_top_at": "a point near k = (0.36, 0)", "layer_conduction_bottom_at": "k = (0, 0.5)", "layer_band_gap_hse06_eV": 4.87, "layer_ionisation_energy_eV": 4.78, "layer_electron_affinity_eV": 1.04, "layer_magnetic_order": "none", "layer_thickness_between_outermost_nuclei_Å": 6.32, "layer_strain_when_freed_percent": {"least": -3.3, "greatest": -0.6}, "layer_spacing_in_the_crystal_Å": 6.47, "shortest_contact_between_layers_Å": 2.19}, "ground_state": {"method": "r²SCAN+rVV10", "program": "dft", "energy_above_hull_meV_per_atom": 234, "magnetic_order": "none"}, "notes_on_the_results": {"notes": ["Where the edges lie is less sure than the gap, since other valleys may come close.", "In HSE06, by the DFT code, at the same positions and without spin–orbit coupling, the layer's gap is 4.87 eV, indirect by 0.24 eV. The crystal's gap in HSE06 is 5.07 eV."]}, "run_times": {"this_property": ["r²SCAN+rVV10 single point, 15 runs: from 9 s (30 atoms, 15 k-points, cell with vacuum) to 26 s (60 atoms, 45 k-points) on 16 vCPUs (AMD EPYC), summing to 4.2 min.", "r²SCAN+rVV10 relaxation in a fixed cell, 9 runs: from 20 s (30 atoms, 15 k-points, cell with vacuum, 10 steps) to 71 s (60 atoms, 45 k-points, 11 steps) on 16 vCPUs (AMD EPYC), summing to 5.2 min.", "r²SCAN+rVV10 single point with band energies, 3 runs (30 atoms, 15 k-points, cell with vacuum): from 17 s (bands at 11 k-points) to 30 s (bands at 64 k-points) on 16 vCPUs (AMD EPYC), summing to 73 s.", "HSE06 single point with band energies (30 atoms, 10 k-points, bands at 5 k-points, cell with vacuum): 43 s on 32 vCPUs (AMD EPYC).", "HSE06 single point with band energies (60 atoms, 12 k-points, bands at 3 k-points): 45 s on 16 vCPUs (AMD EPYC).", "Together these used 3.4 vCPU-hours."]}}